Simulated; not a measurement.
{"formula": "Zr3Cu3Al2", "space_group": "P6_3/mcm", "property": "relaxed structure and formation energy", "method": {"name": "r²SCAN", "program": "dft", "known_error": "On alloys and other crystals with few anions or none in our tests, it missed measured formation enthalpies by 0.05 eV per atom and volumes by 1.5% on average. Its competing phases and elements may have used any of our builds. Put on one zero, their energies agreed within 0.13 meV per atom in nine of ten, but about one magnetic run in fifty ended in another state."}, "notes": ["A learned potential took the relaxation's first steps, and DFT finished it. No distortion of lower symmetry was looked for, except any that an order of spins or orbitals brings, so the crystal may be unstable against one.", "The hull is built from a list of measured and predicted phases of these elements, in the same method. Most of those were relaxed by a learned potential and then loosely by DFT, which in a few left the potential's cell as it was.", "In our tests the cohesive energies of 22 transition metals missed by 0.4 eV per atom on average, and a compound carries its elements' errors in proportion.", "The states at the Fermi level are averaged over about 0.1 eV.", "The formation energy is relative to ω-Zr (lower in r²SCAN than its usual form), fcc Cu and fcc Al.", "Our list of phases has no other structure of this formula, so none was compared."], "values": {"formation_energy_eV_per_atom": -0.306, "energy_above_hull_meV_per_atom": 92, "cohesive_energy_eV_per_atom": 4.8, "band_gap_eV": 0.0, "states_at_fermi_level_per_eV_per_atom": 0.72, "unenhanced_sommerfeld_coefficient_mJ_per_K2_per_mol_of_atoms": 1.7, "density_g_per_cm3": 6.45, "volume_Å3_per_atom": 16.69, "magnetic_order": "none", "dimensions_of_bonding": 3, "is_polar": false, "nearest_neighbours_Å": {"Al–Al": 2.6, "Zr–Cu": 2.63}, "neighbours": {"Zr": "5 Cu (1 at 2.63, 2 at 2.73 and 2 at 2.84 Å), 4 Al at 3.20 Å and 6 Zr (4 at 3.25 and 2 at 3.39 Å)", "Cu": "5 Zr (1 at 2.63, 2 at 2.73 and 2 at 2.84 Å), 4 Al at 2.68 Å and 2 Cu at 2.99 Å", "Al": "2 Al at 2.60 Å, 6 Cu at 2.68 Å and 6 Zr at 3.20 Å"}, "lowest_mixture_of_other_formulas": [{"formula": "ZrCuAl", "space_group": "P-62m", "share_of_atoms": 0.641, "formation_energy_eV_per_atom": -0.475, "structure_is_from": "Alexandria"}, {"formula": "Zr7Cu10", "space_group": "Cmce", "share_of_atoms": 0.274, "formation_energy_eV_per_atom": -0.183, "structure_is_from": "the Materials Project"}, {"formula": "Zr4Al3", "space_group": "P6/mmm", "share_of_atoms": 0.085, "formation_energy_eV_per_atom": -0.512, "structure_is_from": "the Materials Project"}], "energy_above_that_mixture_meV_per_atom": 92}, "structure": {"cell": {"a": 7.705, "c": 5.194}, "sites": [["Zr", "6g", 0.2541, 0, 0.25], ["Cu", "6g", 0.596, 0, 0.25], ["Al", "4d", "1/3", "2/3", 0]], "relaxed_in": "r²SCAN", "before_relaxation": {"source": "a calculated one from the Alexandria database", "space_group": "P6_3/mcm", "cell": {"a": 7.755, "c": 5.222}, "sites": [["Zr", "6g", 0.2523, 0, 0.25], ["Cu", "6g", 0.5958, 0, 0.25], ["Al", "4d", "1/3", "2/3", 0]]}}, "notes_on_the_results": {"notes": ["No lower state came from starting with parallel or opposed spins."]}, "run_times": {"relaxation_and_ground_state": ["The learned potential PET-MAD, first guess at the structure, which DFT may not use (16 atoms): 11 s on 4 vCPUs (AMD EPYC).", "r²SCAN single point, 9 runs (16 atoms): from 7 s (175 k-points, light settings) to 27 s (175 k-points, spin-polarised, light settings) on 4 vCPUs, summing to 2.2 min.", "r²SCAN single point, 4 runs (spin-polarised, light settings): from 10 s (16 atoms, 175 k-points) to 21 s (32 atoms, 126 k-points) on 16 vCPUs, summing to 58 s.", "r²SCAN relaxation (16 atoms, 175 k-points, 5 steps): 12 s on 16 vCPUs (Intel Xeon).", "r²SCAN single point with band energies (16 atoms, 200 k-points, bands at 104 k-points): 19 s on 16 vCPUs (Intel Xeon).", "Together these used 33 vCPU-minutes."]}}